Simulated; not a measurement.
{"formula": "MnFe4IrSi2", "space_group": "P-4m2", "property": "optical response and colour of a metal", "method": {"name": "r²SCAN", "program": "dft", "known_error": "In our tests on 21 metals, its reflectance near 633 nm missed the measured one by 4 percentage points in the median, but by 19 to 28 in copper, TiN and AuAl₂, and in an earlier test by 38 in VN."}, "notes": ["The spectrum is that of independent particles, without local fields or spin–orbit coupling. The free electrons' damping isn't calculated, but taken as 0.1 eV. The transitions between bands are smeared by 0.1 eV, and their lifetimes, which would smooth peaks and dips, are left out.", "A reflectance is a flat surface's at normal incidence, and the colour is that of its mirror reflection in daylight. They and ε are means over polarisations. The film is free-standing and has that mean ε, and the sunlight is AM1.5G. The sphere is far smaller than the wavelength, and a value for a range is a mean over photon energy.", "These are the figures of the magnetic order that is given, and can change much with that order. The plasma energy and colour can be far off if the moments are false.", "The lowest plasmon is taken as the first energy at which ε₁ rises through zero with an ε₂ under 2, or under 5 if that zero is sharp. The strongest peak of energy loss can lie far higher. Over 8 eV ε₁ often grazes zero, so the plasmon can be many eV wide, and another zero could have counted. Its energy hasn't been tested against measurement.", "The remaining notes are on the crystal's structure and ground state.", "r²SCAN puts the magnetic metals Cr, Fe and Co too low in energy beside many of their compounds, so one that has been made can seem unstable, most of all where that element is among its competing phases.", "r²SCAN can give a metal moments that are too large, or that the real one lacks, and can choose the wrong order."], "structure": {"cell": {"a": 4.098, "c": 5.634}, "sites": [["Mn", "1a", 0, 0, 0], ["Fe", "1b", 0.5, 0.5, 0], ["Fe", "1d", 0, 0, 0.5], ["Fe", "2g", 0, 0.5, 0.2376], ["Ir", "1c", 0.5, 0.5, 0.5], ["Si", "2g", 0, 0.5, 0.7531]], "relaxed_in": "r²SCAN", "starting_structure": "a calculated one from the Open Quantum Materials Database"}, "values": {"unscreened_plasma_energy_of_free_electrons_eV": 4.85, "least_unscreened_plasma_energy_over_polarisations_eV": 4.26, "polarisation_of_plasmon_and_onset": "across c", "lowest_plasmon_eV": 20.98, "interband_onset_eV": null, "reflectance_percent": {"450 nm": 55, "550 nm": 55, "633 nm": 53, "650 nm": 54}, "permittivity_at_633_nm": {"ε1": 2.2, "ε2": 22}, "interband_ε2": {"0.5 eV": 51, "0.75 eV": 31, "1 eV": 23, "1.25 eV": 24, "1.5 eV": 24, "2 eV": 21, "3 eV": 12, "5 eV": 8.8}, "colour_CIELAB": {"L*": 79, "a*": -2, "b*": 0, "C*": 2}, "sunlight_absorbed_by_an_opaque_piece_percent": 42, "daylight_through_a_10_nm_film_percent": 20, "width_of_hyperbolic_range_eV": 0.0, "absorption_of_a_small_sphere_in_water_um2_per_um3": {"400 to 700 nm": 15, "700 to 1350 nm": 5.7}, "mean_interband_ε2_from_800_to_2500_nm": 29}, "ground_state": {"method": "r²SCAN", "program": "dft", "energy_above_hull_meV_per_atom": 100, "magnetic_order": "ferromagnetic"}, "notes_on_the_results": {"notes": ["The free electrons' plasma energy is 4.85 eV (5.1 across c and 4.3 along c). The plasmon is given for light polarised across c, where the crystal conducts best. That polarisation's ε₁ first rises through zero at 1.32 eV, but with an ε₂ of 24 that is too damped to count as a plasmon. The lowest zero that is sharp, or has little loss, is the plasmon at 20.98 eV.", "For light polarised across c, the ε₂ of the transitions between bands is already over 1 at 0.3 eV, the lowest energy that is looked at, so no onset is given. A clear window, in which it stays under 1 just above the plasmon, is looked for only where the plasmon lies under 5 eV.", "At 633 nm, depending on the polarisation, it reflects 54% across c and 52% along c, a contrast of 2 points.", "The absorption of a small sphere of it in water has no strong, clear peak between 0.5 and 5 eV, but rises to 48 μm² per μm³ by 5 eV. The sphere's plasmon needs ε₁ near −3.5 and a small ε₂.", "From 3.59 eV to 4.22 eV, ε₁ is negative for one polarisation and positive for another, and that is the widest of several such stretches. But to count as hyperbolic it has to be larger in size than ε₂ in both, and no such range is 0.05 eV wide. Within that stretch it comes nearest at 4.00 eV, where ε is 0.38 + 9.9i across c and −1.6 + 10i along c."]}, "run_times": {"this_property": ["r²SCAN single point with independent-particle optics (8 atoms, 864 k-points, 124 bands, k·p interpolation between the k-points, spin-polarised): 2.2 min on 4 vCPUs (AMD EPYC)."]}}